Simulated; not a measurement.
{"formula": "MgMoRh6", "space_group": "P4/mmm", "property": "Bader charges", "method": {"name": "r²SCAN, with Bader's analysis of the density", "program": "our DFT code", "known_error": "In our tests on over 100 crystals, our DFT code's and VASP's mean charges of an element differed by 0.01 e in the median, and by about 0.3 e at most, in perchlorates, where our DFT code's match a calculation with all the electrons."}, "notes": ["Sites are numbered by element in the order of the structure's list, and are given only where an element's atoms differ by 0.05 e or more.", "A Bader charge is not an oxidation state: in a salt it's usually smaller, and in an alloy it also counts how the atoms share the space.", "Our own script averages the atoms' charges, and gives any maximum of the density on a bond between two like atoms of a non-metal or metalloid to those atoms.", "Electrons between the atoms, as in an electride, count as an atom's unless the density has a maximum there."], "caution": "The crystal's structure or ground state is in some doubt; see the notes after the results.", "values": {"mean_charges_e": {"Mg": 1.61, "Mo": 1.09, "Rh": -0.45}, "charges_of_unlike_sites_e": {"Rh1": -0.62, "Rh2": -0.3, "Rh3": -0.44}, "mean_basin_volumes_Å3": {"Mg": 5.0, "Mo": 12.2, "Rh": 16.0}}, "structure": {"cell": {"a": 3.842, "c": 7.664}, "sites": [["Mg", "1a", 0, 0, 0], ["Mo", "1b", 0, 0, 0.5], ["Rh", "1c", 0.5, 0.5, 0], ["Rh", "1d", 0.5, 0.5, 0.5], ["Rh", "4i", 0, 0.5, 0.2579]], "relaxed_in": "r²SCAN", "starting_structure": "a calculated one from the Alexandria database"}, "ground_state": {"method": "r²SCAN", "program": "our DFT code", "energy_above_hull_meV_per_atom": 24, "magnetic_order": "none"}, "notes_on_the_results": {"notes": ["The remaining notes are on the crystal's structure and ground state.", "The crystal lies 24 meV per atom above another structure of this formula, one built by analogy with a form of ScMoRh₆, in space group P4/mmm too but with its atoms arranged differently."]}, "run_times": {"this_property": ["Our DFT code, r²SCAN single point with Bader charges (8 atoms, 810 k-points): 20 s on 4 vCPUs (AMD EPYC)."]}}